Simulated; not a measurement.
{"formula": "Pt15ZnSn4", "space_group": "P4/mmm", "property": "Mössbauer parameters", "of": {"nucleus": "119Sn"}, "method": {"name": "r²SCAN", "program": "dft", "known_error": "In our tests its isomer shifts missed 27 measured ones by 0.12 mm/s on average, and its splittings were typically a quarter off, and too large for tin(II)."}, "notes": ["The parameters are for atoms at rest. Velocities are for the γ ray of 23.87 keV. The splitting has the sign of eQVzz, for the excited level's tabulated quadrupole moment Q of −132 mb (Stone, IAEA, INDC(NDS)-0833, 2021). A site's number counts its element's sites in the structure's order.", "The isomer shift is against CaSnO₃ or SnO₂, from the density at the nucleus by a straight line that is fitted to the measured shifts of 27 sites. How well it ranks similar crystals hasn't been tested.", "Spin–orbit coupling is left out, which can move the gradients at and beside Pt and Sn. In our tests it moved some heavy elements' by next to nothing, and Bi's in Bi₂Se₃ by over half."], "structure": {"cell": {"a": 3.999, "c": 19.995}, "sites": [["Pt", "1a", 0, 0, 0], ["Pt", "2e", 0, 0.5, 0.5], ["Pt", "2g", 0, 0, 0.1974], ["Pt", "2g", 0, 0, 0.3991], ["Pt", "4i", 0, 0.5, 0.0941], ["Pt", "4i", 0, 0.5, 0.2974], ["Zn", "1c", 0.5, 0.5, 0], ["Sn", "2h", 0.5, 0.5, 0.1923], ["Sn", "2h", 0.5, 0.5, 0.3976]], "relaxed_in": "r²SCAN", "starting_structure": "a guess, made by putting other elements into another crystal's structure, and relaxing or resizing it with learned potentials"}, "values": {"sites": {"Sn1": {"isomer_shift_mm_per_s": 1.44, "quadrupole_splitting_mm_per_s": -0.05, "Vzz_1e21_V_per_m2": 0.57, "asymmetry": 0, "Vzz_axis": "along c"}, "Sn2": {"isomer_shift_mm_per_s": 1.42, "quadrupole_splitting_mm_per_s": -0.05, "Vzz_1e21_V_per_m2": 0.62, "asymmetry": 0, "Vzz_axis": "along c"}}, "mean_isomer_shift_mm_per_s": 1.43}, "ground_state": {"method": "r²SCAN", "program": "dft", "energy_above_hull_meV_per_atom": 0, "magnetic_order": "none"}, "notes_on_the_results": {"notes": ["By Löwdin's projections, Sn1's valence shell holds 1.46 s and 2.60 p electrons, of which the p orbital along the axis of Vzz holds 0.87 electrons, and the two across it 0.87 each on average; Sn2's valence shell holds 1.45 s and 2.56 p electrons, of which the p orbital along the axis of Vzz holds 0.85 electrons, and the two across it 0.85 each on average. These counts move charge from anions to cations, so they compare only between sites with like neighbours, and to about 0.03 electron. In our tests an imbalance of under 0.2 electron followed the gradient poorly. In a few test crystals an s electron was worth about +3.6 mm/s of shift, and a p electron −0.4."]}, "run_times": {"this_property": ["r²SCAN single point with electric field gradients, 2 runs (20 atoms): 11 s (324 k-points) and 37 s (576 k-points) on 16 vCPUs.", "r²SCAN single point (20 atoms, 676 k-points): 33 s on 16 vCPUs (AMD EPYC).", "Together these used 22 vCPU-minutes."]}}